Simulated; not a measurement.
{"formula": "NiPd3Sn6", "space_group": "P2_1/c", "property": "Mössbauer parameters", "of": {"nucleus": "119Sn"}, "method": {"name": "r²SCAN", "program": "dft", "known_error": "In our tests its isomer shifts missed 27 measured ones by 0.12 mm/s on average, and its splittings were typically a quarter off, and too large for tin(II)."}, "notes": ["The parameters are for atoms at rest. Velocities are for the γ ray of 23.87 keV. The splitting has the sign of eQVzz, for the excited level's tabulated quadrupole moment Q of −132 mb (Stone, IAEA, INDC(NDS)-0833, 2021). A site's number counts its element's sites in the structure's order.", "The isomer shift is against CaSnO₃ or SnO₂, from the density at the nucleus by a straight line that is fitted to the measured shifts of 27 sites. How well it ranks similar crystals hasn't been tested.", "Spin–orbit coupling is left out, which can move the gradients at and beside Sn. In our tests it moved some heavy elements' by next to nothing, and Bi's in Bi₂Se₃ by over half.", "Where the asymmetry is near 1, the signs and Vzz's axis say little."], "structure": {"cell": {"a": 7.089, "b": 6.534, "c": 10.842, "beta": 124.56}, "sites": [["Ni", "2a", 0, 0, 0], ["Pd", "2d", 0.5, 0, 0.5], ["Pd", "4e", 0.2891, 0.1669, 0.763], ["Sn", "4e", 0.0749, 0.5214, 0.7546], ["Sn", "4e", 0.2436, 0.6698, 0.0912], ["Sn", "4e", 0.3877, 0.1421, 0.0672]], "relaxed_in": "r²SCAN", "starting_structure": "a calculated one from the Alexandria database"}, "values": {"sites": {"Sn1": {"isomer_shift_mm_per_s": 2.11, "quadrupole_splitting_mm_per_s": -1.66, "Vzz_1e21_V_per_m2": 19.8, "asymmetry": 0.21, "Vzz_axis": "at 80° to its shortest bond (to Ni)"}, "Sn2": {"isomer_shift_mm_per_s": 2.28, "quadrupole_splitting_mm_per_s": 1.62, "Vzz_1e21_V_per_m2": 16.9, "asymmetry": 0.99}, "Sn3": {"isomer_shift_mm_per_s": 2.14, "quadrupole_splitting_mm_per_s": 0.99, "Vzz_1e21_V_per_m2": -11.5, "asymmetry": 0.47, "Vzz_axis": "at 18° to its shortest bond (to Ni)"}}, "mean_isomer_shift_mm_per_s": 2.18}, "ground_state": {"method": "r²SCAN", "program": "dft", "energy_above_hull_meV_per_atom": 82, "magnetic_order": "none"}, "notes_on_the_results": {"notes": ["At Sn2 the asymmetry is so near 1 that the quadrupole splitting and Vzz have no sign.", "By Löwdin's projections, Sn1's valence shell holds 1.51 s and 2.57 p electrons, of which the p orbital along the axis of Vzz holds 0.73 electrons, and the two across it 0.92 each on average; Sn2's valence shell holds 1.55 s and 2.50 p electrons, of which the p orbital along the axis of Vzz holds 0.94 electrons, and the two across it 0.78 each on average; Sn3's valence shell holds 1.51 s and 2.55 p electrons, of which the p orbital along the axis of Vzz holds 0.92 electrons, and the two across it 0.81 each on average. These counts move charge from anions to cations, so they compare only between sites with like neighbours, and to about 0.03 electron. In our tests an imbalance of under 0.2 electron followed the gradient poorly. In a few test crystals an s electron was worth about +3.6 mm/s of shift, and a p electron −0.4."]}, "run_times": {"this_property": ["r²SCAN single point with electric field gradients, 2 runs (20 atoms): 51 s (200 k-points) and 76 s (450 k-points) on 16 vCPUs (Intel Xeon).", "r²SCAN single point (20 atoms, 200 k-points): 64 s on 16 vCPUs (Intel Xeon).", "Together these used 51 vCPU-minutes."]}}